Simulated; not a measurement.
{"formula": "BaIrAl", "space_group": "Pnma", "property": "electric field gradients and quadrupole couplings", "method": {"name": "r²SCAN", "program": "dft", "known_error": "These runs use's own PAW data, which differ from the ground state's."}, "notes": ["The gradients are for atoms at rest. Vzz is the tensor's principal value of largest size. A coupling is the size of eQVzz/h, for the isotope's tabulated quadrupole moment Q (Stone, IAEA, INDC(NDS)-0833, 2021).", "Spin–orbit coupling is left out, which can move the gradients at and beside Ir. In our tests it moved some heavy elements' by next to nothing, and Bi's in Bi₂Se₃ by over half."], "caution": "Some of these results are doubtful; see the notes after them.", "values": {"sites": {"Ba": {"Vzz_1e21_V_per_m2": 3.44, "asymmetry": 0.12, "isotope": "137Ba", "quadrupole_coupling_size_MHz": 19.6, "highest_NQR_line_MHz": 9.83}, "Ir": {"Vzz_1e21_V_per_m2": -9.68, "asymmetry": 0.89, "Vzz_axis": "along b", "isotope": "191Ir", "quadrupole_coupling_size_MHz": 191, "highest_NQR_line_MHz": 107}, "Al": {"Vzz_1e21_V_per_m2": 3.47, "asymmetry": 0.11, "isotope": "27Al", "quadrupole_coupling_size_MHz": 12.3, "highest_NQR_line_MHz": 3.68}}}, "structure": {"cell": {"a": 7.618, "b": 4.195, "c": 9.731}, "sites": [["Ba", "4c", 0.0309, 0.25, 0.1812], ["Ir", "4c", 0.3018, 0.25, 0.9172], ["Al", "4c", 0.1157, 0.25, 0.5297]], "relaxed_in": "r²SCAN", "starting_structure": "a guess, made by putting other elements into a known structure and scaling its cell"}, "ground_state": {"method": "r²SCAN", "program": "dft", "energy_above_hull_meV_per_atom": null, "magnetic_order": "none"}, "notes_on_the_results": {"notes": ["By Löwdin's projections in the DFT code, Ir's d orbitals hold 8.36 electrons, and dxy + dx²−y² − (dxz + dyz)/2 − dz² is +0.03, with z along the axis of Vzz. These counts move charge from anions to cations, so they compare only between sites with like neighbours, and to about 0.03 electron. A positive imbalance makes Vzz more positive, but uneven p orbitals, which aren't counted, often outweigh it.", "The gradient at Ir is less sure than the known error says.", "At Ba and Al, a coarser mesh of k-points may change the gradient by up to a quarter, or by 0.04 × 10²¹ V/m² where it is small.", "Where the asymmetry is near 1, Vzz's sign and axis say little.", "The remaining notes are on the crystal's structure and ground state.", "The crystal's relaxation moved far from the starting structure.", "We don't give the energy above the hull, which is in doubt."]}, "run_times": {"this_property": ["r²SCAN single point with electric field gradients (12 atoms, 600 k-points): 81 s on 4 vCPUs (Intel Xeon).", "r²SCAN single point with electric field gradients on a coarser k-mesh as a check (12 atoms, 280 k-points): 78 s on 4 vCPUs (Intel Xeon).", "r²SCAN single point (12 atoms, 280 k-points): 11 s on 16 vCPUs (AMD EPYC).", "Together these used 14 vCPU-minutes."]}}